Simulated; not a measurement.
{"film": "amorphous Ga–Zn oxide (Ga:Zn = 5:1)", "defect": "an oxygen vacancy", "method": "Plane-wave PAW DFT in VASP 6.6.1, with the potentials In_d, Ga_d_GW, Zn, O and H, at 450 eV, in a periodic amorphous cell of about 72 metal atoms, made self-consistent at the one k-point (¼, ¼, ¼). Each run begins with a rough one in PBEsol, which in a charged cell gives a BRMIX warning, as it starts from neutral atoms. Every run is a single point at a structure that r²SCAN relaxed in our DFT code, in a cell that a learned potential had quenched. A defect's structure is a minimum from a search about one site. It needn't be the lowest there, nor its charge the stable one. The cell has one defect for about 100 O, and a uniform background cancels any charge. Its O are matched to the perfect film's by the least movement, which also names any vacant site, and a distance from the defect is from the nearest of that site and its H. The O K edge is the absorption of X-rays by one O's 1s electron, in the dipole approximation, as the mean of three polarisations. The cell is made self-consistent, without spin, with a whole 1s electron or half of one taken from that O and from the cell, in the meta-GGA r²SCAN or LAK. With that density held, the empty levels are found at four special k-points. A line's energy is its level, plus the cost in total energy of the whole hole in the same functional, plus one constant for each method, which puts crystalline ZnO's highest peak at 537.6 eV, the median of seven published spectra, which span 1.1 eV. Lines are Gaussians, 1 eV wide at half height, and there are no vibrations or excitations of a second electron. Everything is for 528 to 548 eV. The edge is where the cross-section first reaches 0.25 Mb, the mean energy is weighted by it, and a peak is a maximum that stands out by 3% of the highest. An initial-state shift is the depth of r²SCAN's 1s level with no hole, less the mean in the perfect cell. For that, the levels of the half of the atoms that lie furthest from the defect are aligned with the perfect cell's. The O is the hydroxyl's, or at a vacancy the one within 4 Å whose level the vacancy changes most, up or down. It's compared with the O at the same site of the perfect film. A film's spectrum would be the mean over all its O. In, Ga and Zn count as bonded to O within 2.65, 2.35 and 2.5 Å, and to H within 2.45, 2.2 and 2.25, and H to O within 1.3.", "film's_making": "The film is modelled by 8 cubic, periodic and stoichiometric cells of 174 atoms, with no surface and no hydrogen of their own. A learned potential cooled each from a melt, at 10 K/ps from 1,900 to 700 K, at no pressure. r²SCAN relaxed the cells to zero pressure, though a cube keeps a shear stress of about 1 GPa, and aged them: it put a vacancy (neutral, and +2) or a proton at each O, or a hydride beside each metal atom, relaxed, undid that and relaxed again, and kept any form that was over 0.04 eV lower with no O–O or metal–metal bond. A wider search can still find lower ones. A sputtered or ALD film isn't made so, and its structure may differ.", "known_errors": "At three sites in r²SCAN with a whole hole, a 3×3×3 mesh in place of the four k-points changed the cross-section by 1% on average, and moved the edge and peaks by at most 0.1 eV, though a faint peak can come or go. No larger cell was tried, and no second code has repeated a spectrum.", "lab_check": "Six measured peaks of crystalline β-Ga₂O₃, In₂O₃ and Mg(OH)₂ were compared with our nearest ones. On the scale that we had fixed beforehand, from the highest peaks of ZnO and MgO, r²SCAN's with a whole hole were 1.0 eV off on average, or 30% of the peaks' spacing, which misses our bar of 15%. That matched different peaks of MgO, so after seeing the spectra we set the scale here on ZnO alone. On it the miss is 0.5 eV (15%) with a whole hole in either functional, which is no fresh test. Half a hole does as well on the oxides, but gives no separate first peak in the hydroxide. The heights weren't checked, and we found no measured spectrum of a film like these or of a defect.", "series": "O K edges: oxygen vacancies in amorphous Ga–Zn oxide (Ga:Zn = 5:1)", "cell": {"name": "cell 3, site 92", "atoms_with_no_defect": "Ga60 Zn12 O102", "side_Å": 12.83, "film's_density_g/cm³": 5.2}, "charge": "0", "metals_about_the_vacant_site_in_the_perfect_film": "Ga3", "atoms_within_4_Å_of_the_defect_or_described_below,_by_their_numbers_in_this_cell,_xyz_in_Å": "the vacant site: 0.00 0.00 0.00; Ga 40: -1.36 -0.14 0.67; Ga 48: 1.08 -1.15 0.80; Ga 33: -0.16 1.61 -1.78; O 159: 1.38 2.06 -0.76; O 73: -0.66 0.07 -2.62; O 83: -2.56 -0.79 -0.73; O 134: 2.87 -0.90 0.24; O 92: 1.12 -0.76 2.71; O 115: -1.73 -1.17 2.22; O 135: -2.54 1.26 1.18; O 112: 1.89 -0.11 -2.48; Zn 68: 2.91 0.78 -0.94; O 163: 1.03 -2.99 0.55; O 129: -1.63 2.68 -1.45; Ga 34: -2.37 -0.38 -2.56; O 89: 0.05 -2.90 -2.37; Ga 52: 1.29 -1.75 -3.08; Ga 14: -0.41 -1.33 3.54", "O": "atom 159", "is": "the most changed O within 4 Å", "neighbours_(and_how_many_O_each_metal_has)": "Ga at 1.83 Å (4 O), Ga at 1.91 Å (4 O), Zn at 2.00 Å (5 O)", "from_the_defect_Å": 2.59, "in_the_perfect_film": "Ga at 1.79 Å (4 O), Zn at 1.94 Å (5 O), Ga at 1.97 Å (6 O)", "moved_from_there_Å": 0.22, "initial-state_shift_in_r²SCAN_eV": 0.37, "of_which_the_change_from_the_perfect_film_eV": 0.68, "absorption_in_the_perfect_film": {"cross-section_in_Mb_at_every_0.5_eV_from_528_eV": {"r²SCAN, whole hole": "0.00 0.00 0.00 0.00 0.00 0.00 0.03 0.12 0.25 0.41 0.57 0.69 0.75 0.86 1.03 1.04 0.88 0.70 0.74 0.87 0.83 0.69 0.56 0.54 0.61 0.60 0.52 0.49 0.51 0.47 0.41 0.38 0.38 0.38 0.38 0.40 0.40 0.43 0.46 0.43 0.40", "r²SCAN, half a hole": "0.00 0.00 0.00 0.00 0.00 0.01 0.03 0.09 0.19 0.33 0.51 0.63 0.64 0.75 0.98 1.12 1.00 0.79 0.85 1.00 1.04 0.88 0.71 0.76 0.82 0.74 0.65 0.67 0.67 0.57 0.50 0.49 0.49 0.47 0.47 0.46 0.47 0.51 0.51 0.50 0.48", "LAK, whole hole": "0.00 0.00 0.00 0.00 0.00 0.01 0.05 0.16 0.28 0.42 0.54 0.65 0.72 0.86 1.05 1.03 0.86 0.72 0.75 0.82 0.74 0.60 0.53 0.53 0.58 0.56 0.49 0.47 0.50 0.47 0.41 0.38 0.38 0.39 0.39 0.40 0.39 0.42 0.45 0.41 0.38"}, "peaks_in_eV_(and_Mb)": {"r²SCAN, whole hole": "535.2 (1.06), 537.6 (0.88), 540.2 (0.62), 547.0 (0.46)", "r²SCAN, half a hole": "535.5 (1.12), 537.8 (1.04), 539.9 (0.82), 541.7 (0.68)", "LAK, whole hole": "535.2 (1.07), 537.5 (0.82), 540.1 (0.58), 542.1 (0.50), 547.0 (0.45)"}, "edge_eV": {"r²SCAN, whole hole": 532.0, "r²SCAN, half a hole": 532.24, "LAK, whole hole": 531.87}, "mean_energy_eV": {"r²SCAN, whole hole": 538.92, "r²SCAN, half a hole": 539.33, "LAK, whole hole": 538.87}}, "absorption_with_the_defect": {"cross-section_in_Mb_at_every_0.5_eV_from_528_eV": {"r²SCAN, whole hole": "0.00 0.00 0.00 0.00 0.00 0.00 0.01 0.08 0.24 0.46 0.75 0.84 0.89 0.92 0.99 1.00 0.92 0.80 0.70 0.75 0.89 0.84 0.59 0.43 0.42 0.45 0.44 0.41 0.44 0.49 0.48 0.39 0.34 0.33 0.33 0.34 0.34 0.36 0.42 0.43 0.37", "r²SCAN, half a hole": "0.00 0.00 0.00 0.00 0.00 0.00 0.02 0.08 0.21 0.37 0.50 0.68 0.92 1.03 1.03 1.01 1.03 0.95 0.85 0.97 1.16 1.08 0.76 0.60 0.62 0.62 0.54 0.52 0.58 0.64 0.56 0.46 0.41 0.39 0.39 0.38 0.38 0.44 0.48 0.44 0.42", "LAK, whole hole": "0.00 0.00 0.00 0.00 0.00 0.00 0.02 0.12 0.27 0.51 0.77 0.78 0.83 0.89 0.97 0.98 0.90 0.79 0.71 0.76 0.86 0.76 0.53 0.41 0.41 0.44 0.41 0.39 0.41 0.48 0.48 0.40 0.33 0.32 0.33 0.35 0.35 0.36 0.40 0.40 0.35"}, "peaks_in_eV_(and_Mb)": {"r²SCAN, whole hole": "535.3 (1.02), 538.2 (0.90), 540.6 (0.46), 542.7 (0.50), 547.3 (0.43)", "r²SCAN, half a hole": "534.7 (1.04), 538.1 (1.18), 540.2 (0.63), 542.4 (0.64), 547.0 (0.48)", "LAK, whole hole": "535.2 (0.99), 538.0 (0.86), 540.5 (0.44), 542.7 (0.49), 547.2 (0.41)"}, "edge_eV": {"r²SCAN, whole hole": 532.02, "r²SCAN, half a hole": 532.13, "LAK, whole hole": 531.94}, "mean_energy_eV": {"r²SCAN, whole hole": 538.59, "r²SCAN, half a hole": 538.94, "LAK, whole hole": 538.55}}, "change_from_the_perfect_film_eV": {"edge": {"r²SCAN, whole hole": 0.02, "r²SCAN, half a hole": -0.1, "LAK, whole hole": 0.07}, "mean energy": {"r²SCAN, whole hole": -0.33, "r²SCAN, half a hole": -0.39, "LAK, whole hole": -0.32}}, "run_times": ["r²SCAN ground state, with core levels and field gradients, in VASP, 2 runs (173 to 174 atoms): 633 to 659 s each on 16 vCPUs (Intel Xeon).", "r²SCAN single point with a core hole, and its absorption at that density, in VASP, 2 runs (173 to 174 atoms): 1,675 to 2,393 s each on 16 vCPUs (AMD EPYC, Intel Xeon).", "r²SCAN single point with half a core hole, and its absorption at that density, in VASP, 2 runs (173 to 174 atoms): 1,585 to 3,197 s each on 16 vCPUs (AMD EPYC, Intel Xeon).", "LAK single point with a core hole, and its absorption at that density, in VASP, 2 runs (173 to 174 atoms): 1,650 to 1,745 s each on 16 vCPUs (AMD EPYC).", "LAK ground state, with core levels and field gradients, in VASP, 2 runs (173 to 174 atoms): 556 to 812 s each on 16 vCPUs (AMD EPYC, Intel Xeon)."]}